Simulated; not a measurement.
{"formula": "In4IBr3", "space_group": "Cmmm", "property": "effective masses", "method": {"name": "r²SCAN+rVV10 without spin–orbit coupling or phonons, as the bare bands' conductivity masses, averaged over each edge's carriers at 300 K", "program": "The DFT code and BoltzTraP2 26.3.1", "known_error": "In our tests against HSE06 with spin–orbit coupling, r²SCAN's mean masses were 8% off for the electrons of 12 semiconductors and 13% off for the holes of nine, which were mostly too light."}, "notes": ["A carrier's mass is the harmonic mean over directions.", "The distance to the next band is the least at one k-point, among the states within 0.1 eV of the edge.", "Spin–orbit coupling on its heavy atoms can change the masses markedly."], "caution": "The crystal's structure or ground state is in some doubt; see the notes after the results.", "values": {"electron_mass_mₑ": 0.3, "electron_masses_by_direction_mₑ": {"along a": 0.28, "along b": 0.29, "along c": 0.32}, "electron_density_of_states_mass_mₑ": 0.37, "effective_density_of_conduction_states_at_300_K_per_cm3": 5.6e+18, "conduction_bottom_at": "Γ", "distance_to_the_next_conduction_band_eV": 0.23, "hole_mass_mₑ": 0.26, "hole_masses_by_direction_mₑ": {"along c": 0.23, "along a": 0.24, "along b": 0.34}, "hole_density_of_states_mass_mₑ": 0.39, "effective_density_of_valence_states_at_300_K_per_cm3": 6e+18, "valence_top_at": "Γ", "distance_to_the_next_valence_band_eV": 0.08}, "structure": {"cell": {"a": 9.317, "b": 13.277, "c": 4.724}, "sites": [["In", "4g", 0.2374, 0, 0], ["In", "4j", 0, 0.244, 0.5], ["I", "2c", 0.5, 0, 0.5], ["Br", "2d", 0, 0, 0.5], ["Br", "4e", 0.25, 0.25, 0]], "relaxed_in": "r²SCAN+rVV10", "starting_structure": "a calculated one from the Alexandria database"}, "ground_state": {"method": "r²SCAN+rVV10", "program": "dft", "energy_above_hull_meV_per_atom": 77, "magnetic_order": "none"}, "notes_on_the_results": {"notes": ["The remaining notes are on the crystal's structure and ground state.", "At its size, the gap in r²SCAN+rVV10 is typically 20 to 40% too narrow, by our tests, and can be under half the real one."]}, "run_times": {"this_property": ["r²SCAN+rVV10 single point with band energies (8 atoms, 32 k-points, bands at 45 k-points): 11 s on 4 vCPUs (Intel Xeon).", "r²SCAN+rVV10 single point with band energies, 5 runs (8 atoms, 32 k-points): from 6 s (bands at 104 k-points) to 14 s (bands at 320 k-points) on 16 vCPUs (Intel Xeon), summing to 46 s.", "BoltzTraP2, band interpolation and Boltzmann transport (8 atoms, 4 bands, 350 irreducible k-points): 14 s on 4 vCPUs (Intel Xeon).", "Together these used 14 vCPU-minutes."]}}